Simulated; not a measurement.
{"formula": "K5TiCl8", "space_group": "Cmmm", "property": "band gap", "method": {"name": "HSE06, without phonons or spin–orbit coupling", "program": "dft", "known_error": "In our tests on 44 magnetic insulators of 3d metals, HSE06 missed the measured gap, mostly an edge of absorption, by 0.7 eV on average, and was usually too wide."}, "notes": ["Excitations within a partly filled d shell can absorb light far below this gap.", "Coordinates of k are in the reciprocal axes of the conventional cell.", "The remaining notes are on the crystal's structure and ground state.", "r²SCAN+U+rVV10 can choose the wrong magnetic order, or give one to a crystal that really has none.", "A U can give moments to a compound with one d electron that really has none, as it does the metal SrVO₃, and VO₂, whose ions really pair."], "caution": "The crystal's structure or ground state is in some doubt; see the notes after the results.", "values": {"band_gap_eV": 2.91, "gap_type": "direct", "valence_top_at": "Γ", "conduction_bottom_at": "Γ", "least_direct_gap_eV": 2.91, "sizes_of_the_largest_moments_within_atomic_spheres_μB": {"Ti": 0.84}}, "structure": {"cell": {"a": 8.721, "b": 12.229, "c": 8.662}, "sites": [["K", "2a", 0, 0, 0], ["K", "8m", 0.25, 0.25, 0.2492], ["Ti", "2d", 0, 0, 0.5], ["Cl", "4i", 0, 0.2479, 0], ["Cl", "4j", 0, 0.204, 0.5], ["Cl", "8o", 0.1995, 0, 0.3025]], "relaxed_in": "r²SCAN+U+rVV10 (U = 1.4 eV on Ti)", "starting_structure": "a calculated one, made by putting other elements into a structure from the Materials Project or the Crystallography Open Database and relaxing it with the learned potential PET-OMat"}, "ground_state": {"method": "r²SCAN+U+rVV10", "program": "dft", "energy_above_hull_meV_per_atom": 47, "band_gap_eV": 1.89, "magnetic_order": "ferromagnetic", "kind_of_order_is_decided_in_this_method": false}, "notes_on_the_results": {"notes": ["Both edges belong to the majority spin.", "The valence bands are as high at the zone-boundary point k = (0, 0, 0.5), to within 0.01 eV.", "The remaining notes are on the crystal's structure and ground state.", "The magnetic order is undecided, since the lowest states are too close to rank with confidence. The spins lie 7.5 Å or more apart and hardly couple, so they would be paramagnetic at all but the lowest temperatures.", "The gap depends on the order: in r²SCAN+U+rVV10 and on the same k-points, another state, with opposed spins and no net moment, has a gap that is 0.07 eV wider."]}, "run_times": {"this_property": ["HSE06 single point with band energies (14 atoms, 3×3×3 k-mesh, bands at 5 k-points, spin-polarised): 44 s on 16 vCPUs (Intel Xeon)."]}}